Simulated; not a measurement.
{"formula": "SrNi2Ir", "space_group": "R3m", "property": "a calculation that gave no result", "of": {"calculation": "magnetocrystalline anisotropy", "settings": {"functional": "r2SCAN", "self-consistent": false}}, "method": {"name": "magnetocrystalline anisotropy, for the crystal as relaxed in r²SCAN", "program": "dft"}, "caution": "The crystal's structure or ground state is in some doubt; see the notes after the results.", "structure": {"cell": {"a": 4.167, "c": 15.787}, "sites": [["Sr", "3a", 0, 0, 0], ["Ni", "3a", 0, 0, 0.1786], ["Ni", "3a", 0, 0, 0.4933], ["Ir", "3a", 0, 0, 0.8156]], "relaxed_in": "r²SCAN", "starting_structure": "a calculated one from the Alexandria database"}, "ground_state": {"method": "r²SCAN", "program": "dft", "energy_above_hull_meV_per_atom": 49, "magnetic_order": "ferromagnetic", "kind_of_order_is_decided_in_this_method": false}, "notes_on_the_results": {"notes": ["The anisotropy is not settled, since the finest k-mesh gives K = −1.15 MJ/m³, but only to within about 0.71. Spin–orbit coupling is added to the collinear state by second variation. In r²SCAN the spin moments within atomic spheres are Ni1 0.28, Ni2 0.36, Ir 0.29 μB. The net spin moment gives μ₀M = 0.12 T. The magnetic atoms are taken to be those of Ni1, Ni2 and Ir. The finest k-mesh has 18,225 points, with 56 empty bands and a smearing of 0.1 eV.", "The remaining notes are on the crystal's structure and ground state.", "Another structure of this formula, one from Alexandria in space group R-3m, lies 25 meV per atom below the crystal.", "The magnetic order is undecided, since the lowest states are too close to rank with confidence. DFT often gives a metal weak moments that the real one lacks, so this one's may not be real.", "Spin–orbit coupling takes the ground state's density of states at the Fermi level from 0.70 to 0.33 per eV per atom. So large a change may come from a sharp peak, and is then unreliable."]}, "run_times": {"this_calculation": ["r²SCAN single point with force-theorem magnetic anisotropy (4 atoms, 675 k-points, spin-polarised): 2.8 min on 4 vCPUs (Intel Xeon).", "r²SCAN single point with force-theorem magnetic anisotropy, 2 runs (4 atoms, 675 k-points, spin-polarised): 48 s (5,400-point k-mesh for the non-self-consistent bands) and 7.2 min (18,225-point k-mesh for the non-self-consistent bands) on 16 vCPUs.", "pymatgen, Ewald sums of magnetic dipoles: 1 s on 4 vCPUs (AMD EPYC).", "Together these used 2.3 vCPU-hours."]}}